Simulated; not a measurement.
{"subject": "Diffusion of Ge's own atoms, at charge 0, along the Σ3 (112)[1-10] symmetric tilt boundary of Ge (diamond)", "series": ["Diffusion of the host's own atoms along grain boundaries of Ge (diamond), in which the boundary changes"], "method": "Plane-wave PAW r²SCAN, at a cutoff of 360 eV, with no spin–orbit coupling, zero-point energy, tunnelling or entropy. The periodic cell has 208 sites and one defect, 10.6 Å from its images. Its size is fixed, as are the atoms at its second boundary, 15.5 Å away. The perfect crystal's cell has 216 sites, and meshes that are about as dense. A learned potential proposed the defect's forms and the hops between them, some of several atoms at once, within about 4.5 Å of the boundary. An optimiser of ours then relaxed on r²SCAN's forces the forms that might be lowest, and the forms and saddles of the lowest routes, aiming at 0.03 eV/Å, on 3 k-points and with a Gaussian smearing of 0.01 eV. Those runs had no spin. For some lesser hop it found only a path that stays under the route's top, and no saddle. Hops in which atoms pass from site to site in a ring round the cell were left out. Each relaxed hop was traced from end to end, in steps that move no atom by more than about 0.7 Å, so a short one may have no points but its ends and its top. No frequencies were calculated. Each energy is a single point on 3 k-points, with a search for lower electronic states, extrapolated from a smearing of 0.01 eV. In the hybrids that search is the program's lighter one. The other methods are such single points on r²SCAN's deciding structures, on 3 k-points, scaled to their own volume of Ge: HSE06 (300 eV, lengths × 1.0015), DD-PBE0 (300 eV, lengths × 1.0113) and PBEsol (300 eV, lengths × 0.9995). Lengths, charges and moments are r²SCAN's. DD-PBE0 is a dielectric-dependent hybrid, whose share of exact exchange, 0.057, is one over r²SCAN's electronic permittivity of the host. Levels are means over the k-points, counted from the perfect crystal's valence edge. One with little share near the defect is the host's. A route is a chain of hops that carries the defect on without end, at least partly along the named direction, and its migration barrier is its highest point over that defect's lowest form. An activation energy adds the cost of forming that defect, with the host's atoms taken from or given to the perfect crystal.", "known_errors": "In random cases with a gap, a second search, twice as hard and on another potential, changed the easiest direction's value by 0.14 eV on average (10% of the mean value), and by over 0.1 eV in 2 of 12, and the other direction's by 0.05 eV on average (3% of the mean value), and by over 0.1 eV in 1 of 10. In tests, mostly of metals' grain boundaries, a new search in a cell of about twice the area changed the easiest direction's value by 0.15 eV on average (8% of the mean value), and by over 0.1 eV in 7 of 12, and the other direction's by 0.13 eV on average (6% of the mean value), and by over 0.1 eV in 3 of 11. One ordered boundary or interface at 0 K isn't a real one, which is more disordered and has many routes.", "lab_check": "Too few measurements could be compared to pass or fail our migration barriers in semiconductors. The mean error of r²SCAN was 1.39 eV for 5 activation energies of guests in polycrystalline Si, two of them of one guest (51% of their size, with 4 of ours too low). A dopant's measured one includes the cost of forming the defect that carries it, which a migration barrier doesn't. Counted instead from the dopant on its site, as we did only afterwards, As's two values are 30 and 33% too low.", "clean_boundary": {"method": "r²SCAN", "crystal": "diamond", "sigma": 3, "disorientation_deg": 60.0, "energy_J_m2": 0.376, "excess_volume_A": 0.42, "work_of_separation_J_m2": 2.02, "roomiest_hole_radius_A": 3.22, "roomiest_hole_radius_in_the_bulk_A": 2.46, "repeat_in_coincidence_cells": 2, "found_by": "A search of 8,537 trials on interatomic potentials, ranked by the learned PET-MAD, varied the grains' slide, the boundary's number of atoms and its repeat, at the crystal's composition. r²SCAN relaxed the lowest candidates, and this is the lowest of those that ended soundly, or the simplest that ties with it.", "potential's_drop_across_each_grain_of_this_cell_V": 0.06}, "gap_of_the_perfect_crystal_eV": {"r²SCAN": 0.35, "HSE06": 0.7, "DD-PBE0": 0.0, "PBEsol": 0.0}, "doubts": ["Some of these results are doubtful; see the notes after them."], "in_the_perfect_crystal": [{"defect": "the Ge vacancy", "searched": {"PET-MAD": {"starts": 5, "forms": 1, "paths": 2}, "r²SCAN": {"forms": 1, "paths": 1}}, "forms": [{"form": "A", "emptiest_Ge_site_before_it_was_emptied": {"neighbours_A": {"Ge": [2.46, 2.46, 2.46, 2.46]}, "next_atom_beyond_those_A": 4.01, "Voronoi_volume_A3": 22.9}, "nearest_atom_to_that_site_now_A": 2.1, "levels": {"r²SCAN": {"highest_filled": {"eV": -0.19, "share_near_the_defect": 0.25}, "lowest_empty": {"eV": 0.02, "share_near_the_defect": 0.22}}, "HSE06": {"highest_filled": {"eV": -0.1, "share_near_the_defect": 0.24}, "lowest_empty": {"eV": 0.15, "share_near_the_defect": 0.26}}}, "over_the_lowest_form_eV": {"r²SCAN": 0.0}}], "formation_energy_eV": {"r²SCAN": 3.02, "HSE06": 3.46, "DD-PBE0": 2.68, "PBEsol": 2.36}, "main_hops": [{"hop": 1, "between_forms": ["A", "A"], "atoms_that_move_A": [["Ge", 1.75]], "Ge_at_the_top": {"neighbours_A": {"Ge": [2.8, 2.8, 2.81, 2.81, 2.82, 2.82]}, "next_atom_beyond_those_A": 4.17, "Voronoi_volume_A3": 22.7, "Bader_charge_e": 0.14}, "levels": {"r²SCAN": {"highest_filled": {"eV": -0.18, "share_near_the_defect": 0.27}, "lowest_empty": {"eV": -0.04, "share_near_the_defect": 0.24}}, "HSE06": {"highest_filled": {"eV": 0.01, "share_near_the_defect": 0.32}, "lowest_empty": {"eV": 0.15, "share_near_the_defect": 0.29}, "cell_moment_muB": 1.49}}, "top_over_its_two_ends_eV": {"r²SCAN": [0.19, 0.19]}, "top_over_the_lowest_form_eV": {"r²SCAN": 0.19}}], "lowest_route_in_any_direction": {"hops_in_a_repeat": 2, "repeat_A": 4.02, "highest_hop": 1, "migration_barrier_eV": {"r²SCAN": 0.19, "HSE06": 0.2, "DD-PBE0": 0.18, "PBEsol": 0.09}}}, {"defect": "the Ge interstitial", "searched": {"PET-MAD": {"starts": 72, "forms": 5, "paths": 291}, "r²SCAN": {"forms": 2, "paths": 1, "further_tops_looked_at": 6}}, "forms": [{"form": "A", "Ge_atom_farthest_off_a_site": {"neighbours_A": {"Ge": [2.44, 2.56, 2.63, 2.63, 3.0, 3.02, 3.02]}, "next_atom_beyond_those_A": 3.47, "Voronoi_volume_A3": 20.9, "from_the_nearest_Ge_site_A": 1.51, "Bader_charge_e": 0.0}, "host_atoms_well_off_their_sites": 2, "levels": {"r²SCAN": {"highest_filled": {"eV": -0.19, "share_near_the_defect": 0.11}, "lowest_empty": {"eV": 0.7, "share_near_the_defect": 0.27}}, "HSE06": {"highest_filled": {"eV": -0.17, "share_near_the_defect": 0.14}, "lowest_empty": {"eV": 1.0, "share_near_the_defect": 0.26}}}, "over_the_lowest_form_eV": {"r²SCAN": 0.0}}, {"form": "B", "Ge_atom_farthest_off_a_site": {"neighbours_A": {"Ge": [2.59, 2.59, 2.59, 2.59, 2.92, 2.92, 2.92, 2.92, 2.93, 2.94]}, "next_atom_beyond_those_A": 4.74, "Voronoi_volume_A3": 18.4, "from_the_nearest_Ge_site_A": 2.45, "Bader_charge_e": 0.25}, "host_atoms_well_off_their_sites": 1, "levels": {"r²SCAN": {"highest_filled": {"eV": 0.7, "share_near_the_defect": 0.2}, "lowest_empty": {"eV": 0.79, "share_near_the_defect": 0.19}}}, "over_the_lowest_form_eV": {"r²SCAN": 0.67}}], "formation_energy_eV": {"r²SCAN": 3.86, "HSE06": 3.77, "DD-PBE0": 3.21, "PBEsol": 2.99}, "main_hops": [{"hop": 1, "between_forms": ["A", "A"], "atoms_that_move_A": [["Ge", 1.88], ["Ge", 1.37], ["Ge", 1.37]], "Ge_at_the_top": {"neighbours_A": {"Ge": [2.35, 2.35, 2.61, 2.62, 2.89, 2.9]}, "next_atom_beyond_those_A": 3.7, "Voronoi_volume_A3": 20.6, "Bader_charge_e": -0.1}, "levels": {"r²SCAN": {"highest_filled": {"eV": -0.08, "share_near_the_defect": 0.51}, "lowest_empty": {"eV": 0.65, "share_near_the_defect": 0.36}}, "HSE06": {"highest_filled": {"eV": -0.05, "share_near_the_defect": 0.53}, "lowest_empty": {"eV": 0.95, "share_near_the_defect": 0.35}}}, "top_over_its_two_ends_eV": {"r²SCAN": [0.62, 0.62]}, "top_over_the_lowest_form_eV": {"r²SCAN": 0.62}}], "lowest_route_in_any_direction": {"hops_in_a_repeat": 4, "repeat_A": 4.02, "highest_hop": 1, "migration_barrier_eV": {"r²SCAN": 0.62, "HSE06": 0.74, "DD-PBE0": 0.72, "PBEsol": 0.75}}}], "at_the_boundary": [{"defect": "the Ge vacancy", "searched": {"PET-MAD": {"starts": 64, "forms": 29, "paths": 144}, "r²SCAN": {"forms": 19, "paths": 11, "further_tops_looked_at": 19}}, "forms": [{"form": "A", "emptiest_Ge_site_before_it_was_emptied": {"height_A": 3.03, "neighbours_A": {"Ge": [2.44, 2.45, 2.45, 2.47]}, "next_atom_beyond_those_A": 3.76, "Voronoi_volume_A3": 23.0}, "nearest_atom_to_that_site_now_A": 2.19, "levels": {"r²SCAN": {"highest_filled": {"eV": -0.47, "share_near_the_defect": 0.06}, "lowest_empty": {"eV": -0.01, "share_near_the_defect": 0.31}}, "HSE06": {"highest_filled": {"eV": -0.44, "share_near_the_defect": 0.1}, "lowest_empty": {"eV": 0.23, "share_near_the_defect": 0.33}}}, "over_the_lowest_form_eV": {"r²SCAN": 0.0}}, {"form": "B", "emptiest_Ge_site_before_it_was_emptied": {"height_A": 2.04, "neighbours_A": {"Ge": [2.44, 2.45, 2.47, 2.48]}, "next_atom_beyond_those_A": 3.87, "Voronoi_volume_A3": 24.2}, "nearest_atom_to_that_site_now_A": 2.07, "levels": {"r²SCAN": {"highest_filled": {"eV": -0.44, "share_near_the_defect": 0.15}, "lowest_empty": {"eV": 0.11, "share_near_the_defect": 0.3}}}, "over_the_lowest_form_eV": {"r²SCAN": 0.06}}, {"form": "C", "emptiest_Ge_site_before_it_was_emptied": {"height_A": 0.19, "neighbours_A": {"Ge": [2.44, 2.47, 2.47, 2.48]}, "next_atom_beyond_those_A": 3.76, "Voronoi_volume_A3": 23.5}, "nearest_atom_to_that_site_now_A": 1.99, "levels": {"r²SCAN": {"highest_filled": {"eV": -0.38, "share_near_the_defect": 0.26}, "lowest_empty": {"eV": 0.1, "share_near_the_defect": 0.32}}}, "over_the_lowest_form_eV": {"r²SCAN": 0.07}}, {"form": "D", "emptiest_Ge_site_before_it_was_emptied": {"height_A": 2.04, "neighbours_A": {"Ge": [2.44, 2.45, 2.47, 2.48]}, "next_atom_beyond_those_A": 3.87, "Voronoi_volume_A3": 24.2}, "nearest_atom_to_that_site_now_A": 2.05, "levels": {"r²SCAN": {"highest_filled": {"eV": -0.42, "share_near_the_defect": 0.16}, "lowest_empty": {"eV": 0.04, "share_near_the_defect": 0.32}}}, "over_the_lowest_form_eV": {"r²SCAN": 0.09}}, {"form": "E", "emptiest_Ge_site_before_it_was_emptied": {"height_A": 0.59, "neighbours_A": {"Ge": [2.42, 2.44, 2.47, 2.47]}, "next_atom_beyond_those_A": 3.53, "Voronoi_volume_A3": 22.8}, "nearest_atom_to_that_site_now_A": 2.05, "levels": {"r²SCAN": {"highest_filled": {"eV": -0.42, "share_near_the_defect": 0.15}, "lowest_empty": {"eV": 0.06, "share_near_the_defect": 0.3}}}, "over_the_lowest_form_eV": {"r²SCAN": 0.24}}, {"form": "F", "emptiest_Ge_site_before_it_was_emptied": {"height_A": 3.19, "neighbours_A": {"Ge": [2.45, 2.45, 2.46, 2.48]}, "next_atom_beyond_those_A": 3.77, "Voronoi_volume_A3": 22.4}, "nearest_atom_to_that_site_now_A": 2.16, "levels": {"r²SCAN": {"highest_filled": {"eV": -0.38, "share_near_the_defect": 0.21}, "lowest_empty": {"eV": -0.05, "share_near_the_defect": 0.33}}}, "over_the_lowest_form_eV": {"r²SCAN": 0.27}}, {"form": "G", "emptiest_Ge_site_before_it_was_emptied": {"height_A": 3.08, "neighbours_A": {"Ge": [2.43, 2.45, 2.45, 2.46]}, "next_atom_beyond_those_A": 3.81, "Voronoi_volume_A3": 23.5}, "nearest_atom_to_that_site_now_A": 2.17, "levels": {"r²SCAN": {"highest_filled": {"eV": -0.42, "share_near_the_defect": 0.19}, "lowest_empty": {"eV": -0.04, "share_near_the_defect": 0.33}}}, "over_the_lowest_form_eV": {"r²SCAN": 0.3}}, {"form": "H", "emptiest_Ge_site_before_it_was_emptied": {"height_A": 0.4, "neighbours_A": {"Ge": [2.47, 2.49, 2.5, 2.5]}, "next_atom_beyond_those_A": 3.8, "Voronoi_volume_A3": 25.8}, "nearest_atom_to_that_site_now_A": 2.2, "levels": {"r²SCAN": {"highest_filled": {"eV": -0.35, "share_near_the_defect": 0.24}, "lowest_empty": {"eV": -0.13, "share_near_the_defect": 0.32}}}, "over_the_lowest_form_eV": {"r²SCAN": 0.33}}, {"form": "I", "emptiest_Ge_site_before_it_was_emptied": {"height_A": 2.1, "neighbours_A": {"Ge": [2.47, 2.48, 2.49, 2.56]}, "next_atom_beyond_those_A": 3.68, "Voronoi_volume_A3": 25.1}, "nearest_atom_to_that_site_now_A": 2.12, "levels": {"r²SCAN": {"highest_filled": {"eV": -0.35, "share_near_the_defect": 0.29}, "lowest_empty": {"eV": -0.19, "share_near_the_defect": 0.37}}}, "over_the_lowest_form_eV": {"r²SCAN": 0.34}}, {"form": "J", "emptiest_Ge_site_before_it_was_emptied": {"height_A": 2.1, "neighbours_A": {"Ge": [2.47, 2.48, 2.49, 2.56]}, "next_atom_beyond_those_A": 3.68, "Voronoi_volume_A3": 25.1}, "nearest_atom_to_that_site_now_A": 2.11, "levels": {"r²SCAN": {"highest_filled": {"eV": -0.33, "share_near_the_defect": 0.16}, "lowest_empty": {"eV": -0.22, "share_near_the_defect": 0.15}}}, "over_the_lowest_form_eV": {"r²SCAN": 0.34}}, {"form": "K", "emptiest_Ge_site_before_it_was_emptied": {"height_A": 0.85, "neighbours_A": {"Ge": [2.42, 2.47, 2.47, 2.48]}, "next_atom_beyond_those_A": 3.68, "Voronoi_volume_A3": 22.7}, "nearest_atom_to_that_site_now_A": 2.07, "levels": {"r²SCAN": {"highest_filled": {"eV": -0.46, "share_near_the_defect": 0.13}, "lowest_empty": {"eV": -0.01, "share_near_the_defect": 0.33}}}, "over_the_lowest_form_eV": {"r²SCAN": 0.36}}], "formation_energy_eV": {"r²SCAN": 2.86, "HSE06": 3.02, "DD-PBE0": 2.59, "PBEsol": 2.5}, "main_hops": [{"hop": 1, "between_forms": ["D", "F"], "atoms_that_move_A": [["Ge", 1.97]], "Ge_at_the_top": {"height_A": 2.56, "neighbours_A": {"Ge": [2.69, 2.74, 2.81, 2.85, 2.87, 2.93]}, "next_atom_beyond_those_A": 3.74, "Voronoi_volume_A3": 22.5, "Bader_charge_e": 0.09, "moment_muB": 0.0}, "levels": {"r²SCAN": {"highest_filled": {"eV": -0.33, "share_near_the_defect": 0.33}, "lowest_empty": {"eV": -0.1, "share_near_the_defect": 0.33}}}, "top_over_its_two_ends_eV": {"r²SCAN": [0.31, 0.14]}, "top_over_the_lowest_form_eV": {"r²SCAN": 0.4}}, {"hop": 2, "between_forms": ["B", "F"], "atoms_that_move_A": [["Ge", 1.92]], "Ge_at_the_top": {"height_A": 2.56, "neighbours_A": {"Ge": [2.68, 2.72, 2.8, 2.85, 2.89, 2.95]}, "next_atom_beyond_those_A": 3.72, "Voronoi_volume_A3": 22.5, "Bader_charge_e": 0.09}, "levels": {"r²SCAN": {"highest_filled": {"eV": -0.32, "share_near_the_defect": 0.33}, "lowest_empty": {"eV": -0.12, "share_near_the_defect": 0.34}}}, "top_over_its_two_ends_eV": {"r²SCAN": [0.38, 0.18]}, "top_over_the_lowest_form_eV": {"r²SCAN": 0.44}}, {"hop": 3, "between_forms": ["H", "K"], "atoms_that_move_A": [["Ge", 1.97]], "Ge_at_the_top": {"height_A": 0.41, "neighbours_A": {"Ge": [2.67, 2.74, 2.8, 2.82, 2.83, 3.2]}, "next_atom_beyond_those_A": 3.73, "Voronoi_volume_A3": 23.5, "Bader_charge_e": 0.1, "moment_muB": 0.01}, "levels": {"r²SCAN": {"highest_filled": {"eV": -0.27, "share_near_the_defect": 0.32}, "lowest_empty": {"eV": -0.14, "share_near_the_defect": 0.34}, "cell_moment_muB": 0.95}}, "top_over_its_two_ends_eV": {"r²SCAN": [0.31, 0.28]}, "top_over_the_lowest_form_eV": {"r²SCAN": 0.64}}, {"hop": 4, "between_forms": ["K", "D"], "atoms_that_move_A": [["Ge", 2.58], ["Ge", 2.12], ["Ge", 2.11]], "Ge_at_the_top": {"height_A": 0.38, "neighbours_A": {"Ge": [2.57, 2.66, 2.7, 2.8]}, "next_atom_beyond_those_A": 3.17, "Voronoi_volume_A3": 23.6, "Bader_charge_e": 0.04}, "levels": {"r²SCAN": {"highest_filled": {"eV": -0.21, "share_near_the_defect": 0.39}, "lowest_empty": {"eV": -0.08, "share_near_the_defect": 0.42}}, "HSE06": {"highest_filled": {"eV": -0.14, "share_near_the_defect": 0.4}, "lowest_empty": {"eV": 0.11, "share_near_the_defect": 0.46}}}, "top_over_its_two_ends_eV": {"r²SCAN": [0.3, 0.57]}, "top_over_the_lowest_form_eV": {"r²SCAN": 0.66}}, {"hop": 5, "between_forms": ["K", "C"], "atoms_that_move_A": [["Ge", 2.42], ["Ge", 2.09]], "Ge_at_the_top": {"height_A": 0.37, "neighbours_A": {"Ge": [2.56, 2.66, 2.7, 2.82]}, "next_atom_beyond_those_A": 3.15, "Voronoi_volume_A3": 23.7, "Bader_charge_e": 0.03, "moment_muB": 0.01}, "levels": {"r²SCAN": {"highest_filled": {"eV": -0.21, "share_near_the_defect": 0.36}, "lowest_empty": {"eV": -0.12, "share_near_the_defect": 0.37}}, "HSE06": {"highest_filled": {"eV": -0.14, "share_near_the_defect": 0.38}, "lowest_empty": {"eV": 0.11, "share_near_the_defect": 0.42}}}, "top_over_its_two_ends_eV": {"r²SCAN": [0.31, 0.6]}, "top_over_the_lowest_form_eV": {"r²SCAN": 0.67}}, {"hop": 6, "between_forms": ["H", "J"], "atoms_that_move_A": [["Ge", 2.05]], "Ge_at_the_top": {"height_A": 1.26, "neighbours_A": {"Ge": [2.55, 2.75, 2.78, 2.86]}, "next_atom_beyond_those_A": 3.19, "Voronoi_volume_A3": 26.8, "Bader_charge_e": 0.07}, "levels": {"r²SCAN": {"highest_filled": {"eV": -0.42, "share_near_the_defect": 0.19}, "lowest_empty": {"eV": -0.13, "share_near_the_defect": 0.4}}}, "top_over_its_two_ends_eV": {"r²SCAN": [0.4, 0.38]}, "top_over_the_lowest_form_eV": {"r²SCAN": 0.73}}, {"hop": 7, "between_forms": ["J", "D"], "atoms_that_move_A": [["Ge", 2.06]], "Ge_at_the_top": {"height_A": 2.13, "neighbours_A": {"Ge": [2.56, 2.7, 2.94, 2.95, 3.09]}, "next_atom_beyond_those_A": 3.43, "Voronoi_volume_A3": 26.5, "Bader_charge_e": 0.08}, "levels": {"r²SCAN": {"highest_filled": {"eV": -0.4, "share_near_the_defect": 0.34}, "lowest_empty": {"eV": -0.19, "share_near_the_defect": 0.32}}, "HSE06": {"highest_filled": {"eV": -0.34, "share_near_the_defect": 0.3}, "lowest_empty": {"eV": -0.03, "share_near_the_defect": 0.39}}}, "top_over_its_two_ends_eV": {"r²SCAN": [0.51, 0.76]}, "top_over_the_lowest_form_eV": {"r²SCAN": 0.85}}], "lowest_route_along_[1-10]": {"hops_in_a_repeat": 5, "repeat_A": {"[1-10]": 8.03, "[11-1]": 0.0}, "highest_hop": 5, "migration_barrier_eV": {"r²SCAN": 0.67, "HSE06": 0.74, "DD-PBE0": 0.58, "PBEsol": 0.46}}, "lowest_route_along_[11-1]": {"hops_in_a_repeat": 4, "repeat_A": {"[1-10]": 4.01, "[11-1]": 9.83}, "highest_hop": 7, "migration_barrier_eV": {"r²SCAN": 0.85, "HSE06": 1.0, "DD-PBE0": 0.73, "PBEsol": 0.62}}}, {"defect": "the Ge interstitial", "searched": {"PET-MAD": {"starts": 346, "forms": 84, "paths": 976}, "r²SCAN": {"forms": 33, "paths": 24, "further_tops_looked_at": 90}}, "forms": [{"form": "A", "Ge_atom_farthest_off_a_site": {"height_A": 1.75, "neighbours_A": {"Ge": [2.47, 2.63, 2.69, 2.72]}, "next_atom_beyond_those_A": 3.51, "Voronoi_volume_A3": 28.1, "from_the_nearest_Ge_site_A": 1.63, "Bader_charge_e": 0.05}, "host_atoms_well_off_their_sites": 2, "levels": {"r²SCAN": {"highest_filled": {"eV": -0.45, "share_near_the_defect": 0.13}, "lowest_empty": {"eV": 0.56, "share_near_the_defect": 0.27}}, "HSE06": {"highest_filled": {"eV": -0.44, "share_near_the_defect": 0.16}, "lowest_empty": {"eV": 0.85, "share_near_the_defect": 0.27}}}, "over_the_lowest_form_eV": {"r²SCAN": 0.0}}, {"form": "B", "Ge_atom_farthest_off_a_site": {"height_A": 1.76, "neighbours_A": {"Ge": [2.47, 2.63, 2.69, 2.72]}, "next_atom_beyond_those_A": 3.5, "Voronoi_volume_A3": 28.1, "from_the_nearest_Ge_site_A": 1.64, "Bader_charge_e": 0.05}, "host_atoms_well_off_their_sites": 2, "levels": {"r²SCAN": {"highest_filled": {"eV": -0.44, "share_near_the_defect": 0.18}, "lowest_empty": {"eV": 0.55, "share_near_the_defect": 0.25}}, "HSE06": {"highest_filled": {"eV": -0.42, "share_near_the_defect": 0.22}, "lowest_empty": {"eV": 0.84, "share_near_the_defect": 0.25}}}, "over_the_lowest_form_eV": {"r²SCAN": 0.01}}, {"form": "C", "Ge_atom_farthest_off_a_site": {"height_A": 0.22, "neighbours_A": {"Ge": [2.47, 2.48, 2.7, 2.92]}, "next_atom_beyond_those_A": 3.45, "Voronoi_volume_A3": 28.8, "from_the_nearest_Ge_site_A": 2.01, "Bader_charge_e": 0.07}, "host_atoms_well_off_their_sites": 1, "levels": {"r²SCAN": {"highest_filled": {"eV": -0.25, "share_near_the_defect": 0.42}, "lowest_empty": {"eV": 0.61, "share_near_the_defect": 0.18}}}, "over_the_lowest_form_eV": {"r²SCAN": 0.08}}, {"form": "D", "Ge_atom_farthest_off_a_site": {"height_A": 0.07, "neighbours_A": {"Ge": [2.51, 2.68, 2.7, 2.78]}, "next_atom_beyond_those_A": 3.3, "Voronoi_volume_A3": 29.3, "from_the_nearest_Ge_site_A": 1.83, "Bader_charge_e": 0.08}, "host_atoms_well_off_their_sites": 2, "levels": {"r²SCAN": {"highest_filled": {"eV": -0.38, "share_near_the_defect": 0.22}, "lowest_empty": {"eV": 0.63, "share_near_the_defect": 0.13}}}, "over_the_lowest_form_eV": {"r²SCAN": 0.1}}, {"form": "E", "Ge_atom_farthest_off_a_site": {"height_A": 0.11, "neighbours_A": {"Ge": [2.52, 2.68, 2.72, 2.96, 3.08]}, "next_atom_beyond_those_A": 3.58, "Voronoi_volume_A3": 29.4, "from_the_nearest_Ge_site_A": 1.74, "Bader_charge_e": 0.11}, "host_atoms_well_off_their_sites": 2, "levels": {"r²SCAN": {"highest_filled": {"eV": -0.44, "share_near_the_defect": 0.17}, "lowest_empty": {"eV": 0.61, "share_near_the_defect": 0.17}}}, "over_the_lowest_form_eV": {"r²SCAN": 0.12}}, {"form": "F", "Ge_atom_farthest_off_a_site": {"height_A": 0.31, "neighbours_A": {"Ge": [2.44, 2.47, 2.79, 3.0]}, "next_atom_beyond_those_A": 3.42, "Voronoi_volume_A3": 28.9, "from_the_nearest_Ge_site_A": 1.98, "Bader_charge_e": 0.09}, "host_atoms_well_off_their_sites": 1, "levels": {"r²SCAN": {"highest_filled": {"eV": -0.19, "share_near_the_defect": 0.45}, "lowest_empty": {"eV": 0.6, "share_near_the_defect": 0.23}}}, "over_the_lowest_form_eV": {"r²SCAN": 0.17}}, {"form": "G", "Ge_atom_farthest_off_a_site": {"height_A": 1.09, "neighbours_A": {"Ge": [2.42, 2.49, 2.66]}, "next_atom_beyond_those_A": 3.39, "Voronoi_volume_A3": 29.3, "from_the_nearest_Ge_site_A": 2.22, "Bader_charge_e": 0.05}, "host_atoms_well_off_their_sites": 1, "levels": {"r²SCAN": {"highest_filled": {"eV": -0.15, "share_near_the_defect": 0.42}, "lowest_empty": {"eV": 0.57, "share_near_the_defect": 0.2}}}, "over_the_lowest_form_eV": {"r²SCAN": 0.18}}, {"form": "H", "Ge_atom_farthest_off_a_site": {"height_A": 1.09, "neighbours_A": {"Ge": [2.42, 2.49, 2.67]}, "next_atom_beyond_those_A": 3.37, "Voronoi_volume_A3": 29.4, "from_the_nearest_Ge_site_A": 2.23, "Bader_charge_e": 0.04}, "host_atoms_well_off_their_sites": 1, "levels": {"r²SCAN": {"highest_filled": {"eV": -0.13, "share_near_the_defect": 0.42}, "lowest_empty": {"eV": 0.54, "share_near_the_defect": 0.22}}}, "over_the_lowest_form_eV": {"r²SCAN": 0.2}}, {"form": "I", "Ge_atom_farthest_off_a_site": {"height_A": 1.09, "neighbours_A": {"Ge": [2.49, 2.54, 2.68]}, "next_atom_beyond_those_A": 3.27, "Voronoi_volume_A3": 28.9, "from_the_nearest_Ge_site_A": 2.4, "Bader_charge_e": 0.03}, "host_atoms_well_off_their_sites": 1, "levels": {"r²SCAN": {"highest_filled": {"eV": -0.01, "share_near_the_defect": 0.46}, "lowest_empty": {"eV": 0.58, "share_near_the_defect": 0.21}}}, "over_the_lowest_form_eV": {"r²SCAN": 0.21}}, {"form": "J", "Ge_atom_farthest_off_a_site": {"height_A": 1.26, "neighbours_A": {"Ge": [2.64, 2.7, 2.83, 2.87, 2.96, 3.28, 3.33]}, "next_atom_beyond_those_A": 3.8, "Voronoi_volume_A3": 28.6, "from_the_nearest_Ge_site_A": 2.64, "Bader_charge_e": -0.02}, "host_atoms_well_off_their_sites": 1, "levels": {"r²SCAN": {"highest_filled": {"eV": 0.15, "share_near_the_defect": 0.49}, "lowest_empty": {"eV": 0.64, "share_near_the_defect": 0.17}}}, "over_the_lowest_form_eV": {"r²SCAN": 0.23}}, {"form": "K", "Ge_atom_farthest_off_a_site": {"height_A": 0.26, "neighbours_A": {"Ge": [2.71, 2.74, 2.77, 2.95, 3.0]}, "next_atom_beyond_those_A": 3.46, "Voronoi_volume_A3": 27.7, "from_the_nearest_Ge_site_A": 2.78, "Bader_charge_e": 0.12, "moment_muB": 0.01}, "host_atoms_well_off_their_sites": 1, "levels": {"r²SCAN": {"highest_filled": {"eV": 0.23, "share_near_the_defect": 0.35}, "lowest_empty": {"eV": 0.46, "share_near_the_defect": 0.3}}}, "over_the_lowest_form_eV": {"r²SCAN": 0.4}}, {"form": "L", "Ge_atom_farthest_off_a_site": {"height_A": 1.56, "neighbours_A": {"Ge": [2.65, 2.7, 2.73, 2.74, 2.76, 2.79, 2.95, 3.07, 3.1, 3.19, 3.22, 3.27]}, "next_atom_beyond_those_A": 4.65, "Voronoi_volume_A3": 18.6, "from_the_nearest_Ge_site_A": 2.47, "Bader_charge_e": 0.15, "moment_muB": 0.13}, "host_atoms_well_off_their_sites": 1, "levels": {"r²SCAN": {"highest_filled": {"eV": 0.59, "share_near_the_defect": 0.24}, "lowest_empty": {"eV": 0.64, "share_near_the_defect": 0.21}, "cell_moment_muB": 0.67}}, "over_the_lowest_form_eV": {"r²SCAN": 1.43}}], "formation_energy_eV": {"r²SCAN": 2.08, "HSE06": 2.11, "DD-PBE0": 1.75, "PBEsol": 1.58}, "main_hops": [{"hop": 1, "between_forms": ["I", "A"], "atoms_that_move_A": [["Ge", 1.34], ["Ge", 1.01]], "Ge_at_the_top": {"height_A": 1.91, "neighbours_A": {"Ge": [2.47, 2.51, 2.52, 2.57]}, "next_atom_beyond_those_A": 3.48, "Voronoi_volume_A3": 23.8, "Bader_charge_e": -0.13}, "levels": {"r²SCAN": {"highest_filled": {"eV": -0.2, "share_near_the_defect": 0.55}, "lowest_empty": {"eV": 0.48, "share_near_the_defect": 0.4}}}, "top_over_its_two_ends_eV": {"r²SCAN": [0.1, 0.3]}, "top_over_the_lowest_form_eV": {"r²SCAN": 0.3}}, {"hop": 2, "between_forms": ["I", "B"], "atoms_that_move_A": [["Ge", 1.78], ["Ge", 1.44]], "Ge_at_the_top": {"height_A": 1.29, "neighbours_A": {"Ge": [2.4, 2.54, 2.7]}, "next_atom_beyond_those_A": 3.32, "Voronoi_volume_A3": 29.6, "Bader_charge_e": 0.03}, "levels": {"r²SCAN": {"highest_filled": {"eV": -0.2, "share_near_the_defect": 0.56}, "lowest_empty": {"eV": 0.45, "share_near_the_defect": 0.38}}, "HSE06": {"highest_filled": {"eV": -0.16, "share_near_the_defect": 0.57}, "lowest_empty": {"eV": 0.74, "share_near_the_defect": 0.37}}}, "top_over_its_two_ends_eV": {"r²SCAN": [0.1, 0.3]}, "top_over_the_lowest_form_eV": {"r²SCAN": 0.31}}, {"hop": 3, "between_forms": ["B", "A"], "atoms_that_move_A": [["Ge", 1.4], ["Ge", 1.38], ["Ge", 1.17]], "Ge_at_the_top": {"height_A": 1.78, "neighbours_A": {"Ge": [2.43, 2.44, 2.48, 2.52]}, "next_atom_beyond_those_A": 3.87, "Voronoi_volume_A3": 27.2, "Bader_charge_e": -0.13}, "levels": {"r²SCAN": {"highest_filled": {"eV": -0.3, "share_near_the_defect": 0.45}, "lowest_empty": {"eV": 0.62, "share_near_the_defect": 0.27}}, "HSE06": {"highest_filled": {"eV": -0.27, "share_near_the_defect": 0.47}, "lowest_empty": {"eV": 0.91, "share_near_the_defect": 0.27}}}, "top_over_its_two_ends_eV": {"r²SCAN": [0.35, 0.37]}, "top_over_the_lowest_form_eV": {"r²SCAN": 0.37}}, {"hop": 4, "between_forms": ["G", "K"], "atoms_that_move_A": [["Ge", 1.83]], "Ge_at_the_top": {"height_A": 0.11, "neighbours_A": {"Ge": [2.6, 2.75, 2.98, 3.08, 3.26, 3.27]}, "next_atom_beyond_those_A": 3.47, "Voronoi_volume_A3": 28.3, "Bader_charge_e": 0.12, "moment_muB": -0.05}, "levels": {"r²SCAN": {"highest_filled": {"eV": 0.21, "share_near_the_defect": 0.39}, "lowest_empty": {"eV": 0.43, "share_near_the_defect": 0.35}}}, "top_over_its_two_ends_eV": {"r²SCAN": [0.23, 0.01]}, "top_over_the_lowest_form_eV": {"r²SCAN": 0.41}}, {"hop": 5, "between_forms": ["K", "L"], "atoms_that_move_A": [["Ge", 2.78], ["Ge", 2.4]], "Ge_at_the_top": {"height_A": 0.27, "neighbours_A": {"Ge": [2.47, 2.47, 2.52, 2.59, 2.65]}, "next_atom_beyond_those_A": 3.69, "Voronoi_volume_A3": 22.6, "Bader_charge_e": -0.07, "moment_muB": 0.02}, "levels": {"r²SCAN": {"highest_filled": {"eV": 0.59, "share_near_the_defect": 0.31}, "lowest_empty": {"eV": 0.64, "share_near_the_defect": 0.27}, "cell_moment_muB": 0.67}, "HSE06": {"highest_filled": {"eV": 0.86, "share_near_the_defect": 0.33}, "lowest_empty": {"eV": 0.93, "share_near_the_defect": 0.28}, "cell_moment_muB": 0.67}}, "top": "Its higher end, as no barrier was found between the two.", "top_over_its_two_ends_eV": {"r²SCAN": [1.03, 0.0]}, "top_over_the_lowest_form_eV": {"r²SCAN": 1.43}}, {"hop": 6, "between_forms": ["H", "L"], "atoms_that_move_A": [["Ge", 3.29], ["Ge", 2.69]], "Ge_at_the_top": {"height_A": 0.84, "neighbours_A": {"Ge": [2.51, 2.54, 2.54, 2.57, 2.73]}, "next_atom_beyond_those_A": 3.96, "Voronoi_volume_A3": 24.3, "Bader_charge_e": 0.05, "moment_muB": 0.04}, "levels": {"r²SCAN": {"highest_filled": {"eV": 0.59, "share_near_the_defect": 0.31}, "lowest_empty": {"eV": 0.64, "share_near_the_defect": 0.27}, "cell_moment_muB": 0.67}, "HSE06": {"highest_filled": {"eV": 0.86, "share_near_the_defect": 0.33}, "lowest_empty": {"eV": 0.93, "share_near_the_defect": 0.29}, "cell_moment_muB": 0.67}}, "top": "Its higher end, as no barrier was found between the two.", "top_over_its_two_ends_eV": {"r²SCAN": [1.23, 0.0]}, "top_over_the_lowest_form_eV": {"r²SCAN": 1.43}}], "lowest_route_along_[1-10]": {"hops_in_a_repeat": 3, "repeat_A": {"[1-10]": 8.03, "[11-1]": 0.0}, "highest_hop": 3, "migration_barrier_eV": {"r²SCAN": 0.37, "HSE06": 0.38, "DD-PBE0": 0.4, "PBEsol": 0.44}}, "lowest_route_along_[11-1]": {"hops_in_a_repeat": 4, "repeat_A": {"[1-10]": 4.02, "[11-1]": 9.83}, "highest_hop": 6, "migration_barrier_eV": {"r²SCAN": 1.43, "HSE06": 1.44, "DD-PBE0": 1.03, "PBEsol": 0.92}}}], "result": {"in the perfect crystal": {"carried_in_r²SCAN_by": "the Ge vacancy", "activation_energy_eV": {"r²SCAN": 3.21, "HSE06": 3.66, "DD-PBE0": 2.86, "PBEsol": 2.45}}, "along [1-10]": {"carried_in_r²SCAN_by": "the Ge interstitial", "activation_energy_eV": {"r²SCAN": 2.45, "HSE06": 2.49, "DD-PBE0": 2.15, "PBEsol": 2.02}}, "along [11-1]": {"carried_in_r²SCAN_by": "the Ge interstitial", "activation_energy_eV": {"r²SCAN": 3.51, "HSE06": 3.55, "DD-PBE0": 2.78, "PBEsol": 2.51}}, "easiest_direction_less_the_perfect_crystal_eV": {"r²SCAN": -0.76, "HSE06": -1.17, "DD-PBE0": -0.71, "PBEsol": -0.43}, "agreement": "The methods agree on the sign. In r²SCAN, HSE06, DD-PBE0 and PBEsol the activation energy is lower along the boundary. They span 0.74 eV, or 63% of the largest.", "log10_rates": {"about": "The common logarithm of (kT/h) exp(−E/kT), per second, with that activation energy as E. The prefactor is assumed, and entropies and correlation are left out, so it may be off by a few powers of ten.", "at_400_C": {"easiest direction": {"r²SCAN": -5.2, "HSE06": -5.5, "DD-PBE0": -2.9, "PBEsol": -2.0, "spread": 3.5}, "perfect crystal": {"r²SCAN": -10.9, "HSE06": -14.3, "DD-PBE0": -8.3, "PBEsol": -5.2, "spread": 9.1}}, "at_800_C": {"easiest direction": {"r²SCAN": 1.8, "HSE06": 1.7, "DD-PBE0": 3.3, "PBEsol": 3.9, "spread": 2.2}, "perfect crystal": {"r²SCAN": -1.7, "HSE06": -3.8, "DD-PBE0": -0.1, "PBEsol": 1.8, "spread": 5.6}}}}, "structures": {"of": "the Ge interstitial, at the boundary, relaxed in r²SCAN", "cell_A": [[12.042, 9.8323, 0.0], [-4.014, 9.8323, 0.0], [0.0, 0.0, 30.9745]], "boundary_at_z_A": 15.49, "symbols": "Ge Ge Ge Ge Ge Ge Ge Ge Ge Ge Ge Ge Ge Ge Ge Ge Ge Ge Ge Ge Ge Ge Ge Ge Ge Ge Ge Ge Ge Ge Ge Ge Ge Ge Ge Ge Ge Ge Ge Ge Ge Ge Ge Ge Ge Ge Ge Ge Ge Ge Ge Ge Ge Ge Ge Ge Ge Ge Ge Ge Ge Ge Ge Ge Ge Ge Ge Ge Ge Ge Ge Ge Ge Ge Ge Ge Ge Ge Ge Ge Ge Ge Ge Ge Ge Ge Ge Ge Ge Ge Ge Ge Ge Ge Ge Ge Ge Ge Ge Ge Ge Ge Ge Ge Ge Ge Ge Ge Ge Ge Ge Ge Ge Ge Ge Ge Ge Ge Ge Ge Ge Ge Ge Ge Ge Ge Ge Ge Ge Ge Ge Ge Ge Ge Ge Ge Ge Ge Ge Ge Ge Ge Ge Ge Ge Ge Ge Ge Ge Ge Ge Ge Ge Ge Ge Ge Ge Ge Ge Ge Ge Ge Ge Ge Ge Ge Ge Ge Ge Ge Ge Ge Ge Ge Ge Ge Ge Ge Ge Ge Ge Ge Ge Ge Ge Ge Ge Ge Ge Ge Ge Ge Ge Ge Ge Ge Ge Ge Ge Ge Ge Ge Ge Ge Ge Ge Ge Ge Ge", "lowest_form_A": [[2.11, 4.13, 0.4], [5.92, 4.13, 0.4], [8.03, 5.41, 0.81], [4.01, 5.64, 0.85], [2.73, 3.13, 29.17], [5.3, 3.13, 29.17], [8.03, 7.43, 30.36], [4.01, 7.59, 30.38], [6.07, 8.9, 30.78], [9.99, 8.9, 30.78], [6.13, 13.96, 0.4], [9.93, 13.96, 0.4], [12.04, 15.24, 0.81], [8.03, 15.47, 0.85], [6.74, 12.96, 29.17], [9.32, 12.96, 29.17], [12.04, 17.26, 30.36], [8.03, 17.42, 30.38], [10.08, 18.73, 30.78], [14.0, 18.73, 30.78], [5.95, 0.03, 2.04], [2.08, 0.03, 2.04], [5.3, 2.42, 2.1], [2.74, 2.42, 2.1], [4.02, 9.09, 3.14], [4.02, 6.59, 3.15], [8.03, 6.4, 3.16], [8.03, 8.88, 3.19], [2.1, 3.25, 4.34], [5.94, 3.25, 4.34], [10.07, 5.71, 4.36], [5.99, 5.71, 4.36], [8.04, 2.44, 5.41], [4.03, 9.82, 5.46], [8.03, 9.76, 5.48], [4.02, 2.4, 5.6], [6.02, 8.98, 6.62], [10.06, 8.99, 6.62], [10.06, 6.53, 6.69], [6.02, 6.52, 6.7], [8.04, 3.24, 7.77], [8.05, 5.69, 7.85], [4.03, 3.22, 7.89], [4.01, 5.67, 7.87], [6.02, 9.8, 8.92], [10.06, 9.82, 8.91], [6.06, 2.45, 9.02], [1.99, 2.46, 9.01], [8.05, 8.95, 10.0], [4.02, 8.93, 10.01], [8.03, 6.51, 10.19], [3.99, 6.5, 10.22], [1.99, 3.32, 11.34], [6.07, 3.3, 11.36], [6.01, 5.76, 11.43], [10.06, 5.72, 11.43], [4.01, 0.05, 12.19], [4.0, 9.7, 12.28], [4.02, 2.47, 12.42], [8.04, 2.33, 12.46], [10.04, 9.09, 13.49], [6.06, 9.11, 13.48], [6.49, 6.71, 13.71], [4.01, 2.39, 14.88], [8.01, 2.19, 14.9], [2.05, 0.93, 15.29], [5.95, 0.9, 15.3], [6.0, 5.69, 15.92], [9.96, 5.71, 15.92], [3.94, 4.38, 16.35], [7.95, 4.18, 16.3], [6.08, 9.79, 17.54], [9.96, 9.82, 17.52], [6.71, 7.4, 17.59], [9.28, 7.43, 17.59], [8.01, 0.73, 18.62], [8.02, 3.24, 18.63], [3.98, 3.4, 18.68], [4.0, 0.94, 18.69], [9.94, 6.58, 19.82], [6.1, 6.57, 19.84], [1.94, 4.11, 19.86], [6.05, 4.12, 19.84], [4.0, 7.39, 20.89], [8.02, 0.01, 20.94], [4.0, 0.06, 20.98], [8.02, 7.42, 21.1], [6.03, 0.84, 22.11], [1.98, 0.83, 22.11], [1.97, 3.29, 22.19], [6.04, 3.3, 22.17], [4.01, 6.58, 23.25], [4.01, 4.13, 23.28], [8.02, 6.6, 23.39], [8.02, 4.15, 23.4], [6.04, 0.01, 24.4], [1.98, 0.01, 24.41], [5.98, 7.38, 24.5], [10.06, 7.38, 24.5], [4.01, 0.86, 25.46], [8.02, 0.91, 25.52], [4.01, 3.31, 25.59], [8.02, 3.34, 25.76], [10.08, 6.54, 26.84], [5.97, 6.54, 26.84], [5.94, 4.07, 26.92], [2.08, 4.07, 26.92], [8.02, 9.78, 27.68], [8.03, 0.15, 27.79], [8.02, 7.35, 27.9], [4.01, 7.52, 27.95], [2.09, 0.74, 28.96], [5.94, 0.74, 28.96], [9.96, 9.86, 2.04], [6.1, 9.86, 2.04], [9.31, 12.25, 2.1], [6.75, 12.26, 2.1], [8.03, 18.92, 3.13], [8.03, 16.42, 3.14], [12.05, 16.23, 3.15], [12.05, 18.71, 3.18], [6.11, 13.08, 4.35], [9.96, 13.08, 4.34], [14.09, 15.54, 4.34], [10.0, 15.54, 4.34], [12.05, 12.27, 5.4], [8.03, 19.65, 5.45], [12.05, 19.59, 5.47], [8.04, 12.23, 5.6], [10.03, 18.83, 6.61], [14.07, 18.82, 6.61], [14.07, 16.36, 6.67], [10.03, 16.37, 6.66], [12.05, 13.08, 7.76], [12.05, 15.54, 7.79], [8.04, 13.06, 7.89], [8.05, 15.51, 7.86], [10.04, 19.66, 8.9], [14.08, 19.65, 8.91], [10.08, 12.28, 9.02], [6.01, 12.26, 9.0], [12.05, 18.8, 9.97], [8.05, 18.79, 10.01], [12.04, 16.35, 10.1], [8.08, 16.35, 10.2], [6.02, 13.07, 11.34], [10.09, 13.12, 11.36], [10.11, 15.59, 11.42], [13.98, 15.61, 11.42], [8.05, 9.8, 12.24], [8.04, 19.62, 12.26], [8.06, 12.24, 12.42], [12.08, 12.23, 12.45], [13.97, 18.91, 13.46], [10.09, 18.94, 13.45], [13.31, 16.53, 13.68], [10.72, 16.55, 13.68], [8.04, 12.21, 14.88], [12.06, 12.1, 14.9], [6.07, 10.76, 15.31], [10.03, 10.79, 15.29], [10.1, 15.53, 15.88], [13.92, 15.53, 15.89], [8.02, 14.2, 16.34], [12.02, 14.04, 16.34], [10.1, 19.63, 17.53], [13.96, 19.62, 17.54], [10.74, 17.23, 17.59], [13.3, 17.23, 17.6], [12.04, 10.57, 18.62], [12.03, 13.07, 18.63], [8.03, 13.24, 18.68], [8.02, 10.77, 18.69], [13.95, 16.4, 19.84], [10.11, 16.4, 19.84], [5.97, 13.95, 19.84], [10.07, 13.94, 19.86], [8.02, 17.22, 20.89], [12.04, 9.84, 20.94], [8.02, 9.89, 20.98], [12.03, 17.26, 21.1], [10.05, 10.67, 22.11], [5.99, 10.67, 22.1], [5.98, 13.13, 22.18], [10.06, 13.13, 22.18], [8.02, 16.41, 23.25], [8.02, 13.96, 23.28], [12.03, 16.44, 23.4], [12.03, 13.99, 23.41], [10.05, 9.84, 24.4], [5.99, 9.85, 24.4], [9.99, 17.21, 24.5], [14.08, 17.21, 24.5], [8.02, 10.69, 25.46], [12.04, 10.74, 25.52], [8.02, 13.14, 25.59], [12.04, 13.17, 25.76], [14.09, 16.37, 26.84], [9.98, 16.37, 26.84], [9.95, 13.91, 26.92], [6.09, 13.9, 26.92], [12.04, 19.61, 27.68], [12.04, 9.98, 27.79], [12.04, 17.19, 27.9], [8.02, 17.35, 27.95], [6.1, 10.57, 28.96], [9.95, 10.57, 28.96], [8.61, 5.42, 13.66], [10.94, 6.8, 13.74]], "top_of_the_easiest_route_A": [[2.11, 4.13, 0.4], [5.92, 4.13, 0.4], [8.03, 5.41, 0.81], [4.01, 5.64, 0.85], [2.73, 3.13, 29.17], [5.3, 3.13, 29.17], [8.03, 7.43, 30.36], [4.01, 7.59, 30.38], [6.07, 8.9, 30.78], [9.99, 8.9, 30.78], [6.13, 13.96, 0.4], [9.93, 13.96, 0.4], [12.04, 15.24, 0.81], [8.03, 15.47, 0.85], [6.74, 12.96, 29.17], [9.32, 12.96, 29.17], [12.04, 17.26, 30.36], [8.03, 17.42, 30.38], [10.08, 18.73, 30.78], [14.0, 18.73, 30.78], [5.95, 0.03, 2.04], [2.08, 0.03, 2.04], [5.3, 2.42, 2.1], [2.73, 2.42, 2.1], [4.02, 9.09, 3.14], [4.02, 6.59, 3.14], [8.03, 6.4, 3.15], [8.03, 8.88, 3.19], [2.09, 3.25, 4.34], [5.94, 3.25, 4.35], [10.07, 5.71, 4.36], [5.99, 5.71, 4.36], [8.03, 2.44, 5.42], [4.02, 9.82, 5.46], [8.03, 9.76, 5.48], [4.01, 2.4, 5.6], [6.01, 8.99, 6.62], [10.05, 8.99, 6.62], [10.04, 6.53, 6.7], [6.01, 6.53, 6.7], [8.03, 3.25, 7.78], [8.03, 5.7, 7.87], [4.01, 3.24, 7.88], [3.99, 5.68, 7.84], [6.01, 9.81, 8.92], [10.05, 9.81, 8.92], [6.04, 2.46, 9.01], [1.98, 2.46, 9.01], [8.03, 8.95, 10.0], [4.0, 8.95, 10.0], [8.03, 6.51, 10.23], [3.94, 6.52, 10.16], [1.98, 3.32, 11.34], [6.03, 3.3, 11.35], [5.94, 5.76, 11.39], [10.12, 5.74, 11.4], [4.01, 0.04, 12.19], [3.98, 9.77, 12.25], [4.0, 2.46, 12.42], [8.0, 2.39, 12.47], [10.04, 9.15, 13.48], [6.02, 9.16, 13.46], [10.13, 6.74, 13.72], [4.01, 2.38, 14.89], [8.01, 2.19, 14.91], [2.05, 0.92, 15.3], [5.96, 0.9, 15.3], [5.99, 5.7, 15.96], [10.06, 5.69, 15.96], [3.95, 4.35, 16.38], [8.02, 4.23, 16.22], [6.1, 9.81, 17.54], [9.98, 9.81, 17.54], [6.74, 7.42, 17.6], [9.32, 7.42, 17.59], [8.02, 0.76, 18.61], [8.03, 3.27, 18.58], [3.99, 3.39, 18.7], [4.01, 0.92, 18.7], [9.95, 6.58, 19.84], [6.1, 6.58, 19.84], [1.95, 4.11, 19.88], [6.06, 4.12, 19.83], [4.01, 7.4, 20.89], [8.03, 0.02, 20.93], [4.01, 0.05, 20.99], [8.03, 7.42, 21.1], [6.04, 0.84, 22.11], [1.99, 0.83, 22.12], [1.98, 3.29, 22.2], [6.05, 3.3, 22.17], [4.01, 6.58, 23.25], [4.02, 4.13, 23.28], [8.03, 6.6, 23.4], [8.03, 4.15, 23.4], [6.04, 0.01, 24.4], [1.98, 0.01, 24.41], [5.99, 7.38, 24.5], [10.07, 7.38, 24.51], [4.01, 0.86, 25.46], [8.03, 0.91, 25.52], [4.02, 3.31, 25.59], [8.03, 3.34, 25.76], [10.08, 6.54, 26.85], [5.97, 6.54, 26.84], [5.94, 4.07, 26.92], [2.09, 4.08, 26.92], [8.03, 9.78, 27.68], [8.03, 0.15, 27.79], [8.03, 7.35, 27.9], [4.01, 7.52, 27.95], [2.09, 0.74, 28.96], [5.94, 0.74, 28.96], [9.96, 9.86, 2.04], [6.09, 9.86, 2.04], [9.31, 12.26, 2.1], [6.74, 12.26, 2.1], [8.02, 18.92, 3.13], [8.02, 16.42, 3.14], [12.04, 16.23, 3.14], [12.04, 18.71, 3.18], [6.11, 13.08, 4.35], [9.95, 13.08, 4.34], [14.08, 15.54, 4.33], [10.0, 15.54, 4.33], [12.04, 12.27, 5.4], [8.02, 19.65, 5.45], [12.04, 19.6, 5.47], [8.03, 12.23, 5.6], [10.02, 18.83, 6.6], [14.06, 18.83, 6.6], [14.05, 16.37, 6.64], [10.03, 16.37, 6.65], [12.04, 13.08, 7.76], [12.04, 15.54, 7.78], [8.03, 13.06, 7.9], [8.05, 15.51, 7.84], [10.02, 19.66, 8.9], [14.05, 19.66, 8.9], [10.07, 12.28, 9.02], [6.0, 12.28, 9.02], [12.04, 18.8, 9.97], [8.04, 18.77, 10.01], [12.04, 16.35, 10.09], [8.1, 16.34, 10.17], [6.01, 13.1, 11.37], [10.08, 13.11, 11.36], [10.11, 15.58, 11.42], [13.97, 15.6, 11.41], [8.04, 9.81, 12.24], [8.06, 19.58, 12.27], [8.04, 12.25, 12.43], [12.07, 12.2, 12.46], [13.98, 18.92, 13.45], [10.1, 18.92, 13.47], [13.34, 16.54, 13.67], [10.74, 16.53, 13.68], [8.03, 12.22, 14.89], [12.06, 12.09, 14.9], [6.06, 10.77, 15.32], [10.02, 10.79, 15.31], [10.14, 15.52, 15.89], [13.95, 15.53, 15.89], [8.09, 14.19, 16.38], [12.05, 14.03, 16.34], [10.11, 19.62, 17.54], [13.97, 19.62, 17.54], [10.76, 17.22, 17.6], [13.32, 17.22, 17.6], [12.05, 10.57, 18.63], [12.05, 13.07, 18.64], [8.06, 13.22, 18.7], [8.04, 10.76, 18.7], [13.96, 16.4, 19.84], [10.12, 16.4, 19.84], [5.98, 13.95, 19.83], [10.1, 13.94, 19.87], [8.03, 17.22, 20.9], [12.05, 9.84, 20.95], [8.03, 9.88, 20.99], [12.04, 17.25, 21.11], [10.06, 10.66, 22.12], [6.0, 10.67, 22.11], [5.99, 13.13, 22.17], [10.07, 13.12, 22.2], [8.03, 16.41, 23.25], [8.03, 13.96, 23.28], [12.04, 16.43, 23.4], [12.04, 13.98, 23.42], [10.06, 9.84, 24.41], [6.0, 9.85, 24.4], [10.0, 17.21, 24.51], [14.08, 17.21, 24.5], [8.03, 10.69, 25.46], [12.04, 10.74, 25.52], [8.03, 13.14, 25.59], [12.04, 13.17, 25.77], [14.1, 16.37, 26.84], [9.99, 16.37, 26.85], [9.95, 13.9, 26.92], [6.1, 13.9, 26.92], [12.04, 19.61, 27.68], [12.04, 9.98, 27.8], [12.04, 17.19, 27.9], [8.03, 17.35, 27.95], [6.1, 10.57, 28.96], [9.95, 10.57, 28.96], [5.91, 6.75, 13.71], [8.02, 5.52, 13.64]]}, "notes_on_the_results": {"doubts": ["For the Ge interstitial, at the boundary: in r²SCAN, HSE06, DD-PBE0 and PBEsol, its highest point along [11-1] has a filled level above the crystal's conduction edge, so the defect's own charge there may not be the cell's.", "For the Ge interstitial, at the boundary: in DD-PBE0, the program doubts its electronic state at its highest point along [11-1]."]}, "run_times": ["search for forms and paths on the learned potential PET-MAD, 4 runs (207 to 209 atoms): 42 to 5,922 s each on 16 vCPUs (AMD EPYC, AMD EPYC 9755, Intel Xeon).", "r²SCAN relaxations of forms, paths and saddles in the DFT code, 115 runs (207 to 217 atoms): 91 to 6,883 s each on 16 vCPUs (AMD EPYC, AMD EPYC 9755, Intel Xeon, Intel Xeon 6975P-C, Intel Xeon Platinum 8259CL, Intel Xeon Platinum 8488C).", "search for forms and paths on the learned potential PET-MAD, 52 runs (207 to 217 atoms): 3 to 5,568 s each on 8 vCPUs (AMD EPYC, AMD EPYC 9755, Intel Xeon).", "r²SCAN single point, with a search for lower electronic states, in the DFT code, 42 runs (207 to 217 atoms): 24 to 78 s each on one H100.", "HSE06 stresses of the perfect crystal, for its lattice, in the DFT code (2 atoms): 14 s on 16 vCPUs (AMD EPYC).", "HSE06 single point, with a search for lower electronic states, in the DFT code, 16 runs (207 to 217 atoms): 63 to 232 s each on one H100.", "r²SCAN electronic permittivity of the perfect crystal (2 atoms): 6 s on 16 vCPUs (AMD EPYC).", "DD-PBE0 stresses of the perfect crystal, for its lattice, in the DFT code (2 atoms): 16 s on 16 vCPUs (AMD EPYC).", "DD-PBE0 single point, with a search for lower electronic states, in the DFT code, 16 runs (207 to 217 atoms): 62 to 131 s each on one H100.", "PBEsol stresses of the perfect crystal, for its lattice, in the DFT code (2 atoms): 4 s on 16 vCPUs (AMD EPYC).", "PBEsol single point, with a search for lower electronic states, in the DFT code, 15 runs (207 to 217 atoms): 15 to 27 s each on one H100.", "r²SCAN relaxations of forms, paths and saddles in the DFT code, 25 runs (209 atoms): 11 to 156 s each on one H100.", "force constants on the learned potential PET-MAD, from which DFT's optimiser starts, 4 runs (209 atoms): 56 to 66 s each on 8 vCPUs (AMD EPYC 9755).", "r²SCAN band edges of the perfect crystal (2 atoms): 3 s on 16 vCPUs (AMD EPYC).", "HSE06 band edges of the perfect crystal (2 atoms): 5 s on 16 vCPUs (AMD EPYC).", "DD-PBE0 band edges of the perfect crystal (2 atoms): 6 s on 16 vCPUs (AMD EPYC).", "PBEsol band edges of the perfect crystal (2 atoms): 4 s on 16 vCPUs (AMD EPYC).", "r²SCAN single point, with a search for lower electronic states, in the DFT code (216 atoms): 516 s on 32 vCPUs (Intel Xeon).", "PBEsol single point, with a search for lower electronic states, in the DFT code (216 atoms): 1,852 s on 16 vCPUs (Intel Xeon)."]}